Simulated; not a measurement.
{"pair": "P–S", "atomic_numbers": [15, 16], "series": ["Short-range repulsion between P and another atom", "Short-range repulsion between S and another atom"], "about": "The energy of two neutral atoms as they're pushed together, over that of the separate atoms in the same method. It sets how an ion scatters and slows in plasma etching, sputtering and implantation. Each value is that of the lowest electronic state found with the nuclei at rest. A real collision can be too fast to stay in that state, and can eject electrons, and in a solid the neighbours change the last few eV.", "method": "All-electron calculations in PySCF, spin-unrestricted, with scalar relativity (spin-free X2C), Gaussian nuclei, density fitting and no spin–orbit coupling. The basis is Dyall's uncontracted all-electron triple-zeta one, to which we added even-tempered diffuse functions, and d and f functions in its gaps. It has no counterpoise correction. Of the functionals, r²SCAN is the main one, and only ωB97M-V has a term for dispersion.", "search": "At each distance r²SCAN searched the spins and the numbers of filled σ, π, δ and φ orbitals, in the like double-zeta basis, with real orbitals and the symmetry C2v. It moved one electron at a time, tried the neighbouring distances' configurations and orbitals, and tried opposite spins on the two atoms. The other methods ranked up to twelve of its configurations within 2 eV of its lowest, in that basis. Its own lowest few and each of theirs were then run in the triple-zeta basis, where each method gives its lowest. They all start from r²SCAN's orbitals, so they can miss a state that it puts higher or lacks, as where Hartree–Fock would part the two spins further, or slide into another of the same symmetry. No solution's stability was tested, so one may be a saddle point, and too high. For each free atom, up to eight within 2 eV were run in every method. A d-block atom was also run from every high-spin filling of its s and d orbitals, and of their hybrids. Under about 100 eV, Hartree–Fock then made a like search of its own for the pair, and gives the lower of its two results. MP2 and CCSD(T) weren't run on that search's states.", "correlated_methods": "CCSD(T) is unrestricted MP2 in the triple-zeta basis, plus the difference between CCSD(T) and MP2 in the double-zeta one, without its highest empty orbitals. For the pair it's the lowest over the configurations that are lowest in r²SCAN, ωB97M-V or MP2. A run with an amplitude over 0.6 has broken down, and isn't counted, for the pair or for an atom. CCSD(T) also needs the same Hartree–Fock determinant in both bases. So under 100 eV it isn't given where a jump in the difference between their MP2 correlation energies suggests otherwise, as at about 0.2% of points. MP2 and CCSD(T) correlate all 31 electrons.", "formulas": "ZBL, Kr–C and Molière aren't calculations of this pair. They're the general screened Coulomb formulas that simulators of sputtering and implantation use, with the last two on Firsov's screening length, as in SDTrimSP's manual (Mutzke et al., report IPP 2019-02).", "numerical_checks": "A sample of 89 pairs was searched again, about twice as widely. Atoms with open d shells are the hardest to search, and there is one such atom in 39 of those pairs, and two in 14. Of the sample's 1845 distances, the second search was over 0.05 eV lower at 5 (at worst by 0.08 eV, for Mg–La at 2.2 Å, or 4% of its energy of 2.11 eV), and the first at 4 (at worst by 0.12 eV, for Br–Zr at 2 Å, or 7.1% of its energy of -1.67 eV). At 24 test geometries of 12 pairs, a much finer grid, exact integrals on the same density, and dropping fewer nearly dependent functions each moved r²SCAN's repulsion by at most 0.004 eV, and at most 0.7%.", "lab_check": "This sort of pair hasn't been checked against measurements, which we have only for pairs of noble gases. Pairs of noble gases missed our check against 26 curves of 14 pairs, which were fitted to the scattering of fast beams between 1954 and 1974, and mostly come from one review (Leonas, Sov. Phys. Usp. 15, 266 (1973)). At the middles of those curves, from 0.4 to 78 eV, r²SCAN's closest approach is off by a mean 5.4% (the mark was 5%, the signed mean is +3.7% and the worst 13%), CCSD(T)'s by 5.4% and the ZBL formula's by 9.7%. In its changes between pairs, of a mean 0.61 Å, r²SCAN is off by 21% (the mark was a third), with the right sign in 219 of the 222 over 0.1 Å.", "free_atoms_in_r²SCAN": {"P": {"spin": 3, "highest_filled_level_eV": -6.68}, "S": {"spin": 2, "highest_filled_level_eV": -6.39}}, "energies_eV": [{"distance_Å": 0.125, "r²SCAN": 11995.1, "LDA": 11978.1, "PBE0": 11994.1, "ωB97M-V": 11998.2, "Hartree–Fock": 12011.0, "MP2": 11998.1, "CCSD(T)": 12000.4, "ZBL": 11495.6, "Kr–C": 11846.7, "Molière": 11337.1}, {"distance_Å": 0.15, "r²SCAN": 8764.6, "LDA": 8748.6, "PBE0": 8763.5, "ωB97M-V": 8767.4, "Hartree–Fock": 8779.1, "MP2": 8767.6, "CCSD(T)": 8769.4, "ZBL": 8357.6, "Kr–C": 8644.6, "Molière": 8285.0}, {"distance_Å": 0.2, "r²SCAN": 5072.3, "LDA": 5058.8, "PBE0": 5070.9, "ωB97M-V": 5074.2, "Hartree–Fock": 5083.4, "MP2": 5073.7, "CCSD(T)": 5075.2, "ZBL": 4852.9, "Kr–C": 5081.8, "Molière": 4894.8}, {"distance_Å": 0.25, "r²SCAN": 3188.4, "LDA": 3176.4, "PBE0": 3186.9, "ωB97M-V": 3189.6, "Hartree–Fock": 3197.4, "MP2": 3188.6, "CCSD(T)": 3189.9, "ZBL": 3057.5, "Kr–C": 3255.1, "Molière": 3170.9}, {"distance_Å": 0.3, "r²SCAN": 2156.7, "LDA": 2145.5, "PBE0": 2155.1, "ωB97M-V": 2157.4, "Hartree–Fock": 2165.0, "MP2": 2156.8, "CCSD(T)": 2157.9, "ZBL": 2034.5, "Kr–C": 2204.3, "Molière": 2187.9}, {"distance_Å": 0.35, "r²SCAN": 1559.1, "LDA": 1548.5, "PBE0": 1557.5, "ωB97M-V": 1559.3, "Hartree–Fock": 1566.7, "MP2": 1559.3, "CCSD(T)": 1560.3, "ZBL": 1409.2, "Kr–C": 1552.2, "Molière": 1579.8}, {"distance_Å": 0.4, "r²SCAN": 1159.7, "LDA": 1151.2, "PBE0": 1158.8, "ωB97M-V": 1160.0, "Hartree–Fock": 1168.1, "MP2": 1160.8, "CCSD(T)": 1161.7, "ZBL": 1007.1, "Kr–C": 1125.4, "Molière": 1179.7}, {"distance_Å": 0.45, "r²SCAN": 841.4, "LDA": 834.6, "PBE0": 840.7, "ωB97M-V": 841.7, "Hartree–Fock": 847.6, "MP2": 841.8, "CCSD(T)": 842.4, "ZBL": 738.2, "Kr–C": 834.8, "Molière": 903.5}, {"distance_Å": 0.5, "r²SCAN": 621.6, "LDA": 615.9, "PBE0": 621.1, "ωB97M-V": 621.6, "Hartree–Fock": 626.4, "MP2": 621.4, "CCSD(T)": 621.8, "ZBL": 552.5, "Kr–C": 631.0, "Molière": 705.3}, {"distance_Å": 0.6, "r²SCAN": 361.0, "LDA": 356.8, "PBE0": 360.8, "ωB97M-V": 361.0, "Hartree–Fock": 364.9, "MP2": 360.7, "CCSD(T)": 361.0, "ZBL": 325.4, "Kr–C": 377.1, "Molière": 447.9}, {"distance_Å": 0.7, "r²SCAN": 225.8, "LDA": 222.4, "PBE0": 225.7, "ωB97M-V": 225.7, "Hartree–Fock": 229.4, "MP2": 225.7, "CCSD(T)": 225.9, "ZBL": 201.7, "Kr–C": 236.4, "Molière": 295.4}, {"distance_Å": 0.8, "r²SCAN": 149.2, "LDA": 146.2, "PBE0": 149.0, "ωB97M-V": 149.0, "Hartree–Fock": 152.5, "MP2": 149.2, "CCSD(T)": 149.4, "ZBL": 129.9, "Kr–C": 153.7, "Molière": 199.8}, {"distance_Å": 0.9, "r²SCAN": 100.6, "LDA": 98.05, "PBE0": 100.4, "ωB97M-V": 100.4, "Hartree–Fock": 103.8, "MP2": 100.6, "CCSD(T)": 100.8, "ZBL": 86.2, "Kr–C": 103.0, "Molière": 137.6}, {"distance_Å": 1.0, "r²SCAN": 66.7, "LDA": 64.44, "PBE0": 66.53, "ωB97M-V": 66.44, "Hartree–Fock": 69.72, "MP2": 66.72, "CCSD(T)": 66.93, "ZBL": 58.55, "Kr–C": 70.6, "Molière": 96.03}, {"distance_Å": 1.1, "r²SCAN": 42.06, "LDA": 39.99, "PBE0": 41.87, "ωB97M-V": 41.74, "Hartree–Fock": 44.92, "MP2": 41.99, "CCSD(T)": 42.24, "ZBL": 40.55, "Kr–C": 49.33, "Molière": 67.73}, {"distance_Å": 1.2, "r²SCAN": 24.64, "LDA": 22.8, "PBE0": 24.49, "ωB97M-V": 24.32, "Hartree–Fock": 27.35, "MP2": 24.58, "CCSD(T)": 24.83, "ZBL": 28.55, "Kr–C": 35.0, "Molière": 48.18}, {"distance_Å": 1.3, "r²SCAN": 12.92, "LDA": 11.3, "PBE0": 12.82, "ωB97M-V": 12.63, "Hartree–Fock": 15.53, "MP2": 12.92, "CCSD(T)": 13.17, "ZBL": 20.41, "Kr–C": 25.13, "Molière": 34.51}, {"distance_Å": 1.4, "r²SCAN": 5.354, "LDA": 3.893, "PBE0": 5.302, "ωB97M-V": 5.089, "Hartree–Fock": 7.904, "MP2": 5.42, "CCSD(T)": 5.645, "ZBL": 14.78, "Kr–C": 18.23, "Molière": 24.87}, {"distance_Å": 1.5, "r²SCAN": 0.643, "LDA": -0.701, "PBE0": 0.625, "ωB97M-V": 0.41, "Hartree–Fock": 3.172, "MP2": 0.765, "CCSD(T)": 0.967, "ZBL": 10.83, "Kr–C": 13.33, "Molière": 18.02}, {"distance_Å": 1.6, "r²SCAN": -2.155, "LDA": -3.421, "PBE0": -2.143, "ωB97M-V": -2.352, "Hartree–Fock": 0.392, "MP2": -1.985, "CCSD(T)": -1.805, "ZBL": 8.032, "Kr–C": 9.818, "Molière": 13.11}, {"distance_Å": 1.8, "r²SCAN": -4.4, "LDA": -5.599, "PBE0": -4.337, "ωB97M-V": -4.513, "Hartree–Fock": -1.726, "MP2": -4.141, "CCSD(T)": -4.03, "ZBL": 4.553, "Kr–C": 5.409, "Molière": 7.02}], "closest_approach": {"about": "The turning point of a head-on collision with that energy in the centre-of-mass frame, by interpolating each method's energies.", "values": [{"energy_eV": 1, "distance_Å": {"r²SCAN": 1.49, "LDA": 1.457, "PBE0": 1.49, "ωB97M-V": 1.484, "Hartree–Fock": 1.571, "MP2": 1.493, "CCSD(T)": 1.499, "ZBL": 2.405, "Kr–C": 2.394, "Molière": 2.448}, "formulas'_errors_in_%_of_r²SCAN's_distance": {"ZBL": 61.4, "Kr–C": 60.6, "Molière": 64.2}, "of_the_methods_but_Hartree–Fock": {"spread_in_%_of_r²SCAN's_distance": 2.8, "against_ZBL": "all stop the atoms closer together"}}, {"energy_eV": 3, "distance_Å": {"r²SCAN": 1.444, "LDA": 1.416, "PBE0": 1.443, "ωB97M-V": 1.439, "Hartree–Fock": 1.505, "MP2": 1.446, "CCSD(T)": 1.45, "ZBL": 1.956, "Kr–C": 2.003, "Molière": 2.079}, "formulas'_errors_in_%_of_r²SCAN's_distance": {"ZBL": 35.5, "Kr–C": 38.8, "Molière": 44.0}, "of_the_methods_but_Hartree–Fock": {"spread_in_%_of_r²SCAN's_distance": 2.4, "against_ZBL": "all stop the atoms closer together"}}, {"energy_eV": 10, "distance_Å": {"r²SCAN": 1.333, "LDA": 1.315, "PBE0": 1.332, "ωB97M-V": 1.33, "Hartree–Fock": 1.368, "MP2": 1.334, "CCSD(T)": 1.337, "ZBL": 1.526, "Kr–C": 1.594, "Molière": 1.686}, "formulas'_errors_in_%_of_r²SCAN's_distance": {"ZBL": 14.5, "Kr–C": 19.5, "Molière": 26.4}, "of_the_methods_but_Hartree–Fock": {"spread_in_%_of_r²SCAN's_distance": 1.7, "against_ZBL": "all stop the atoms closer together"}}, {"energy_eV": 30, "distance_Å": {"r²SCAN": 1.165, "LDA": 1.153, "PBE0": 1.164, "ωB97M-V": 1.163, "Hartree–Fock": 1.182, "MP2": 1.165, "CCSD(T)": 1.166, "ZBL": 1.186, "Kr–C": 1.246, "Molière": 1.343}, "formulas'_errors_in_%_of_r²SCAN's_distance": {"ZBL": 1.8, "Kr–C": 7.0, "Molière": 15.2}, "of_the_methods_but_Hartree–Fock": {"spread_in_%_of_r²SCAN's_distance": 1.1, "against_ZBL": "all stop the atoms closer together"}}, {"energy_eV": 100, "distance_Å": {"r²SCAN": 0.901, "LDA": 0.895, "PBE0": 0.901, "ωB97M-V": 0.901, "Hartree–Fock": 0.909, "MP2": 0.902, "CCSD(T)": 0.902, "ZBL": 0.863, "Kr–C": 0.908, "Molière": 0.989}, "formulas'_errors_in_%_of_r²SCAN's_distance": {"ZBL": -4.3, "Kr–C": 0.7, "Molière": 9.7}, "of_the_methods_but_Hartree–Fock": {"spread_in_%_of_r²SCAN's_distance": 0.8, "against_ZBL": "all stop the atoms farther apart"}}, {"energy_eV": 300, "distance_Å": {"r²SCAN": 0.638, "LDA": 0.635, "PBE0": 0.638, "ωB97M-V": 0.638, "Hartree–Fock": 0.641, "MP2": 0.638, "CCSD(T)": 0.638, "ZBL": 0.616, "Kr–C": 0.648, "Molière": 0.696}, "formulas'_errors_in_%_of_r²SCAN's_distance": {"ZBL": -3.4, "Kr–C": 1.6, "Molière": 9.1}, "of_the_methods_but_Hartree–Fock": {"spread_in_%_of_r²SCAN's_distance": 0.4, "against_ZBL": "all stop the atoms farther apart"}}, {"energy_eV": 1000, "distance_Å": {"r²SCAN": 0.4232, "LDA": 0.422, "PBE0": 0.4231, "ωB97M-V": 0.4232, "Hartree–Fock": 0.4243, "MP2": 0.4233, "CCSD(T)": 0.4234, "ZBL": 0.4011, "Kr–C": 0.4194, "Molière": 0.4305}, "formulas'_errors_in_%_of_r²SCAN's_distance": {"ZBL": -5.2, "Kr–C": -0.9, "Molière": 1.7}, "of_the_methods_but_Hartree–Fock": {"spread_in_%_of_r²SCAN's_distance": 0.3, "against_ZBL": "all stop the atoms farther apart"}}, {"energy_eV": 3000, "distance_Å": {"r²SCAN": 0.2573, "LDA": 0.2568, "PBE0": 0.2572, "ωB97M-V": 0.2573, "Hartree–Fock": 0.2576, "MP2": 0.2573, "CCSD(T)": 0.2573, "ZBL": 0.2522, "Kr–C": 0.26, "Molière": 0.257}, "formulas'_errors_in_%_of_r²SCAN's_distance": {"ZBL": -2.0, "Kr–C": 1.1, "Molière": -0.1}, "of_the_methods_but_Hartree–Fock": {"spread_in_%_of_r²SCAN's_distance": 0.2, "against_ZBL": "all stop the atoms farther apart"}}]}, "momentum_transfer_cross_section": {"about": "The classical scattering integral of 1 − cos θ over the impact area, at that energy in the centre-of-mass frame, by our own quadrature. A calculated curve counts only where it's positive, so the pair's attraction is left out. The nuclear stopping is the energy that the moving atom loses to one at rest, integrated over the impact area, and so is that area times half its loss in a head-on collision. It's for the elements' mean masses, and leaves out electronic stopping.", "values": [{"energy_eV": 100, "area_Å²": {"r²SCAN": 3.12, "LDA": 3.08, "PBE0": 3.12, "ωB97M-V": 3.12, "Hartree–Fock": 3.18, "MP2": 3.12, "CCSD(T)": 3.13, "ZBL": 2.87, "Kr–C": 3.18, "Molière": 3.76}, "formulas'_errors_in_%_of_r²SCAN's_area": {"ZBL": -8.0, "Kr–C": 1.9, "Molière": 20.5}, "nuclear_stopping": {"P on S": {"energy_in_the_laboratory_eV": 197, "eV_Å²": {"r²SCAN": 307.0, "ZBL": 282.0}}, "S on P": {"energy_in_the_laboratory_eV": 204, "eV_Å²": {"r²SCAN": 318.0, "ZBL": 292.0}}}}, {"energy_eV": 300, "area_Å²": {"r²SCAN": 1.68, "LDA": 1.66, "PBE0": 1.68, "ωB97M-V": 1.68, "Hartree–Fock": 1.7, "MP2": 1.68, "CCSD(T)": 1.68, "ZBL": 1.53, "Kr–C": 1.69, "Molière": 1.99}, "formulas'_errors_in_%_of_r²SCAN's_area": {"ZBL": -9.2, "Kr–C": 0.5, "Molière": 18.4}, "nuclear_stopping": {"P on S": {"energy_in_the_laboratory_eV": 590, "eV_Å²": {"r²SCAN": 495.0, "ZBL": 450.0}}, "S on P": {"energy_in_the_laboratory_eV": 611, "eV_Å²": {"r²SCAN": 513.0, "ZBL": 466.0}}}}, {"energy_eV": 1000, "area_Å²": {"r²SCAN": 0.749, "LDA": 0.744, "PBE0": 0.749, "ωB97M-V": 0.749, "Hartree–Fock": 0.753, "MP2": 0.749, "CCSD(T)": 0.749, "ZBL": 0.683, "Kr–C": 0.751, "Molière": 0.83}, "formulas'_errors_in_%_of_r²SCAN's_area": {"ZBL": -8.8, "Kr–C": 0.3, "Molière": 10.8}, "nuclear_stopping": {"P on S": {"energy_in_the_laboratory_eV": 1966, "eV_Å²": {"r²SCAN": 736.0, "ZBL": 671.0}}, "S on P": {"energy_in_the_laboratory_eV": 2035, "eV_Å²": {"r²SCAN": 762.0, "ZBL": 695.0}}}}, {"energy_eV": 3000, "area_Å²": {"r²SCAN": 0.312, "LDA": 0.311, "PBE0": 0.312, "ωB97M-V": 0.312, "Hartree–Fock": 0.313, "MP2": 0.312, "CCSD(T)": 0.313, "ZBL": 0.29, "Kr–C": 0.313, "Molière": 0.319}, "formulas'_errors_in_%_of_r²SCAN's_area": {"ZBL": -7.1, "Kr–C": 0.3, "Molière": 2.0}, "nuclear_stopping": {"P on S": {"energy_in_the_laboratory_eV": 5898, "eV_Å²": {"r²SCAN": 921.0, "ZBL": 856.0}}, "S on P": {"energy_in_the_laboratory_eV": 6105, "eV_Å²": {"r²SCAN": 953.0, "ZBL": 886.0}}}}]}, "electronic_states": {"about": "In r²SCAN. The screening is the energy as a share of the bare nuclei's repulsion. The spin is the excess of electrons with one spin over those with the other, or 2S. Where S² is well over S(S + 1), the determinant mixes several spin states, and its spin needn't be the true ground state's. Other methods' spins are given where their lowest configuration's differs. A dipole is positive if the second atom's end is. The next configuration's energy is over the lowest's, and is given only where one that was run lies within 1 eV. It has to differ in its numbers of σ, π, δ or φ electrons, or of doubly filled orbitals.", "values": [{"distance_Å": 0.125, "screening": 0.434, "electrons": "15 σ, 12 π, 4 δ", "spin": 1, "S²": 0.75, "highest_filled_level_eV": -2.89, "dipole_D": -0.41, "next_configuration_eV": 0.94, "starts_tried": 5}, {"distance_Å": 0.15, "screening": 0.38, "electrons": "15 σ, 12 π, 4 δ", "spin": 1, "S²": 0.75, "highest_filled_level_eV": -2.69, "dipole_D": -0.6, "next_configuration_eV": 0.83, "starts_tried": 6}, {"distance_Å": 0.2, "screening": 0.294, "electrons": "15 σ, 12 π, 4 δ", "spin": 1, "S²": 0.75, "highest_filled_level_eV": -2.1, "dipole_D": -0.36, "starts_tried": 6}, {"distance_Å": 0.25, "screening": 0.231, "electrons": "15 σ, 12 π, 4 δ", "spin": 1, "S²": 0.75, "highest_filled_level_eV": -5.67, "dipole_D": 0.49, "starts_tried": 7}, {"distance_Å": 0.3, "screening": 0.187, "electrons": "15 σ, 12 π, 4 δ", "spin": 1, "S²": 0.75, "highest_filled_level_eV": -7.59, "dipole_D": 0.27, "starts_tried": 9}, {"distance_Å": 0.35, "screening": 0.158, "electrons": "16 σ, 12 π, 3 δ", "spin": 1, "S²": 0.75, "highest_filled_level_eV": -8.1, "dipole_D": 0.2, "next_configuration_eV": 0.05, "starts_tried": 10}, {"distance_Å": 0.4, "screening": 0.134, "electrons": "17 σ, 12 π, 2 δ", "spin": 3, "S²": 3.76, "highest_filled_level_eV": -6.88, "dipole_D": -0.8, "starts_tried": 17}, {"distance_Å": 0.45, "screening": 0.11, "electrons": "17 σ, 12 π, 2 δ", "spin": 3, "S²": 3.76, "highest_filled_level_eV": -5.78, "dipole_D": -0.25, "next_configuration_eV": 0.7, "starts_tried": 15}, {"distance_Å": 0.5, "screening": 0.0899, "electrons": "17 σ, 12 π, 2 δ", "spin": 3, "S²": 3.76, "highest_filled_level_eV": -5.05, "dipole_D": -0.24, "spin_in_other_methods": {"PBE0": 1, "ωB97M-V": 1, "Hartree–Fock": 1, "MP2": 1, "CCSD(T)": 1}, "next_configuration_eV": 0.08, "starts_tried": 12}, {"distance_Å": 0.6, "screening": 0.0627, "electrons": "18 σ, 12 π, 1 δ", "spin": 1, "S²": 0.75, "highest_filled_level_eV": -5.29, "dipole_D": 0.33, "starts_tried": 13}, {"distance_Å": 0.7, "screening": 0.0457, "electrons": "18 σ, 12 π, 1 δ", "spin": 1, "S²": 0.75, "highest_filled_level_eV": -3.42, "dipole_D": 0.46, "starts_tried": 14}, {"distance_Å": 0.8, "screening": 0.0345, "electrons": "18 σ, 12 π, 1 δ", "spin": 1, "S²": 0.75, "highest_filled_level_eV": -2.18, "dipole_D": 0.56, "next_configuration_eV": 0.43, "starts_tried": 14}, {"distance_Å": 0.9, "screening": 0.0262, "electrons": "18 σ, 13 π", "spin": 1, "S²": 0.77, "highest_filled_level_eV": -2.38, "dipole_D": 1.37, "next_configuration_eV": 0.94, "starts_tried": 11}, {"distance_Å": 1.0, "screening": 0.0193, "electrons": "18 σ, 13 π", "spin": 1, "S²": 0.76, "highest_filled_level_eV": -2.47, "dipole_D": 1.24, "starts_tried": 10}, {"distance_Å": 1.1, "screening": 0.0134, "electrons": "18 σ, 13 π", "spin": 1, "S²": 0.76, "highest_filled_level_eV": -2.57, "dipole_D": 1.14, "starts_tried": 8}, {"distance_Å": 1.2, "screening": 0.00856, "electrons": "18 σ, 13 π", "spin": 1, "S²": 0.76, "highest_filled_level_eV": -2.77, "dipole_D": 1.02, "starts_tried": 10}, {"distance_Å": 1.3, "screening": 0.00486, "electrons": "18 σ, 13 π", "spin": 1, "S²": 0.76, "highest_filled_level_eV": -3.03, "dipole_D": 0.87, "starts_tried": 10}, {"distance_Å": 1.4, "screening": 0.00217, "electrons": "18 σ, 13 π", "spin": 1, "S²": 0.76, "highest_filled_level_eV": -3.33, "dipole_D": 0.68, "starts_tried": 10}, {"distance_Å": 1.5, "screening": 0.000279, "electrons": "18 σ, 13 π", "spin": 1, "S²": 0.76, "highest_filled_level_eV": -3.66, "dipole_D": 0.47, "starts_tried": 10}, {"distance_Å": 1.6, "screening": -0.000997, "electrons": "18 σ, 13 π", "spin": 1, "S²": 0.76, "highest_filled_level_eV": -3.98, "dipole_D": 0.23, "starts_tried": 9}, {"distance_Å": 1.8, "screening": -0.00229, "electrons": "18 σ, 13 π", "spin": 1, "S²": 0.76, "highest_filled_level_eV": -4.61, "dipole_D": -0.29, "starts_tried": 10}]}, "convergence_with_the_basis": [{"distance_Å": 0.25, "r²SCAN_eV": {"double_zeta": 3218.3, "triple_zeta": 3188.4, "quadruple_zeta": 3186.3}, "triple_over_quadruple_in_%": 0.1}, {"distance_Å": 0.6, "r²SCAN_eV": {"double_zeta": 363.5, "triple_zeta": 361.0, "quadruple_zeta": 360.9}, "triple_over_quadruple_in_%": 0.0}, {"distance_Å": 1.2, "r²SCAN_eV": {"double_zeta": 25.01, "triple_zeta": 24.64, "quadruple_zeta": 24.61}, "triple_over_quadruple_in_%": 0.1}, {"distance_Å": 1.4, "r²SCAN_eV": {"double_zeta": 5.589, "triple_zeta": 5.354, "quadruple_zeta": 5.335}, "triple_over_quadruple_in_%": 0.4}], "against_VASP": {"about": "How close VASP's PAW files can come. These are other runs than those above: r²SCAN without spin and with Fermi smearing of 0.3 eV, for the pair and its atoms, so that both codes treat spin and occupations alike. The values are free energies. VASP had its PBE-made files, a cubic box of 11 Å and the stated cutoff. Its error is against PySCF with all electrons, and includes those of its frozen cores, its overlapping spheres, its cutoff and its box, and that of PySCF's basis. The box's reached 3.5% in tests with Cs, at 3 eV. VASP's error is given as a percentage only where the all-electron repulsion is over 3 eV. A null is a run that didn't converge or finish, as VASP's may not where its spheres overlap far.", "values": [{"distance_Å": 0.7, "all_electrons_eV": 224.1, "VASP_eV": {"P and S at 400 eV": 224.9, "P_h and S_h at 900 eV": 199.9}, "error_in_%": {"P and S at 400 eV": 0.4, "P_h and S_h at 900 eV": -10.8}}, {"distance_Å": 0.8, "all_electrons_eV": 147.3, "VASP_eV": {"P and S at 400 eV": 160.4, "P_h and S_h at 900 eV": 142.1}, "error_in_%": {"P and S at 400 eV": 8.9, "P_h and S_h at 900 eV": -3.5}}, {"distance_Å": 0.9, "all_electrons_eV": 98.76, "VASP_eV": {"P and S at 400 eV": 111.1, "P_h and S_h at 900 eV": 98.91}, "error_in_%": {"P and S at 400 eV": 12.5, "P_h and S_h at 900 eV": 0.1}}, {"distance_Å": 1.0, "all_electrons_eV": 64.87, "VASP_eV": {"P and S at 400 eV": 71.98, "P_h and S_h at 900 eV": 64.99}, "error_in_%": {"P and S at 400 eV": 11.0, "P_h and S_h at 900 eV": 0.2}}, {"distance_Å": 1.1, "all_electrons_eV": 40.21, "VASP_eV": {"P and S at 400 eV": 42.9, "P_h and S_h at 900 eV": 39.76}, "error_in_%": {"P and S at 400 eV": 6.7, "P_h and S_h at 900 eV": -1.1}}, {"distance_Å": 1.2, "all_electrons_eV": 22.77, "VASP_eV": {"P and S at 400 eV": 23.25, "P_h and S_h at 900 eV": 22.29}, "error_in_%": {"P and S at 400 eV": 2.1, "P_h and S_h at 900 eV": -2.1}}, {"distance_Å": 1.3, "all_electrons_eV": 11.05, "VASP_eV": {"P and S at 400 eV": 10.78, "P_h and S_h at 900 eV": 10.72}, "error_in_%": {"P and S at 400 eV": -2.4, "P_h and S_h at 900 eV": -3.0}}, {"distance_Å": 1.4, "all_electrons_eV": 3.471, "VASP_eV": {"P and S at 400 eV": 3.103, "P_h and S_h at 900 eV": 3.268}, "error_in_%": {"P and S at 400 eV": -10.6, "P_h and S_h at 900 eV": -5.9}}, {"distance_Å": 1.5, "all_electrons_eV": -1.248, "VASP_eV": {"P and S at 400 eV": -1.531, "P_h and S_h at 900 eV": -1.374}}, {"distance_Å": 1.6, "all_electrons_eV": -4.051, "VASP_eV": {"P and S at 400 eV": -4.24, "P_h and S_h at 900 eV": -4.134}}, {"distance_Å": 1.8, "all_electrons_eV": -6.308, "VASP_eV": {"P and S at 400 eV": -6.388, "P_h and S_h at 900 eV": -6.343}}, {"distance_Å": 2.0, "all_electrons_eV": -6.351, "VASP_eV": {"P and S at 400 eV": -6.384, "P_h and S_h at 900 eV": -6.365}}]}, "run_times": ["a free atom's levels in PySCF, in r²SCAN and then Hartree–Fock, to choose its frozen core, 2 runs (1 atoms): 3 s each on 16 vCPUs (AMD EPYC).", "all-electron runs of a free atom in PySCF: a search of its configurations in r²SCAN, and then LDA, PBE0, ωB97M-V, Hartree–Fock, MP2 and CCSD(T), 2 runs (1 atoms): 8 to 21 s each on 16 vCPUs (AMD EPYC).", "all-electron runs of the pair at each distance in PySCF: a search of its configurations in r²SCAN, and then LDA, PBE0, ωB97M-V, Hartree–Fock, MP2 and CCSD(T) (2 atoms): 1,206 s on 16 vCPUs (AMD EPYC).", "a search of the pair's configurations, in all-electron Hartree–Fock in PySCF (2 atoms): 30 s on 16 vCPUs (AMD EPYC).", "all-electron r²SCAN single points without spin in PySCF, of the pair and its atoms (2 atoms): 33 s on 16 vCPUs (Intel Xeon)."]}